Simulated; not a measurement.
{"formula": "C15H16N4O4", "space_group": "C222_1", "property": "electric field gradients and quadrupole couplings", "method": {"name": "r²SCAN+rVV10", "program": "dft", "known_error": "In our tests on 74 crystals, 83 quadrupole couplings of various elements lay typically 10% from the measured ones, and within 25% four times in five, though small ones can be far off."}, "notes": ["The gradients are for atoms at rest. Vzz is the tensor's principal value of largest size. A coupling is the size of eQVzz/h, for the isotope's tabulated quadrupole moment Q (Stone, IAEA, INDC(NDS)-0833, 2021). A site's number counts its element's sites in the structure's order.", "Our tests had no ²H, and no ¹⁴N in a molecule. Where water or a CH₃, NH₃ or NH₄ group turns, a measured coupling is an average, and can be far smaller.", "The remaining notes are on the crystal's structure and ground state.", "In a crystal of molecules, the gap in r²SCAN+rVV10 was typically 35 to 45% narrower than by G₀W₀ in our tests."], "caution": "Some of these results are doubtful; see the notes after them.", "structure": {"cell": {"a": 4.522, "b": 11.986, "c": 26.071}, "sites": [["C", "4b", 0, 0.1797, 0.25], ["C", "8c", -0.0186, 0.245, 0.8436], ["C", "8c", 0.0785, 0.2413, 0.4485], ["C", "8c", 0.103, 0.1264, 0.456], ["C", "8c", 0.0603, 0.0527, 0.0736], ["C", "8c", 0.112, 0.2814, 0.0887], ["C", "8c", 0.2202, 0.2912, 0.6193], ["C", "8c", 0.2509, 0.4074, 0.6117], ["H", "8c", 0.0225, 0.4409, 0.8352], ["H", "8c", 0.0035, 0.1541, 0.842], ["H", "8c", 0.045, 0.0368, 0.9321], ["H", "8c", 0.2076, 0.298, 0.4718], ["H", "8c", 0.1449, 0.3277, 0.2817], ["H", "8c", 0.1729, 0.5032, 0.2471], ["H", "8c", 0.2524, 0.0948, 0.4851], ["H", "8c", 0.1297, 0.3703, 0.0955], ["O", "4b", 0, 0.0763, 0.25], ["O", "4b", 0, 0.4542, 0.25], ["O", "8c", 0.1022, 0.4822, 0.6401], ["N", "8c", 0.1354, 0.3086, 0.8137], ["N", "8c", 0.1755, 0.2426, 0.2811]], "relaxed_in": "r²SCAN+rVV10", "starting_structure": "a measured one from the Crystallography Open Database"}, "values": {"sites": {"C1": {"Vzz_1e21_V_per_m2": 2.02, "asymmetry": 0.33}, "C2": {"Vzz_1e21_V_per_m2": 2.4, "asymmetry": 0.54}, "C3": {"Vzz_1e21_V_per_m2": 2.39, "asymmetry": 0.1}, "C4": {"Vzz_1e21_V_per_m2": 3.14, "asymmetry": 0.15}, "C5": {"Vzz_1e21_V_per_m2": 1.98, "asymmetry": 0.36}, "C6": {"Vzz_1e21_V_per_m2": 3.07, "asymmetry": 0.24}, "C7": {"Vzz_1e21_V_per_m2": 1.47, "asymmetry": 0.71}, "C8": {"Vzz_1e21_V_per_m2": -3.41, "asymmetry": 0.14}, "H1": {"Vzz_1e21_V_per_m2": 3.04, "asymmetry": 0.18, "isotope": "2H", "quadrupole_coupling_size_MHz": 0.21, "highest_NQR_line_MHz": 0.167}, "H2": {"Vzz_1e21_V_per_m2": 2.61, "asymmetry": 0.1, "isotope": "2H", "quadrupole_coupling_size_MHz": 0.18, "highest_NQR_line_MHz": 0.14}, "H3": {"Vzz_1e21_V_per_m2": 2.89, "asymmetry": 0.07, "isotope": "2H", "quadrupole_coupling_size_MHz": 0.2, "highest_NQR_line_MHz": 0.153}, "H4": {"Vzz_1e21_V_per_m2": 2.89, "asymmetry": 0.07, "isotope": "2H", "quadrupole_coupling_size_MHz": 0.2, "highest_NQR_line_MHz": 0.153}, "H5": {"Vzz_1e21_V_per_m2": 2.82, "asymmetry": 0.24, "isotope": "2H", "quadrupole_coupling_size_MHz": 0.195, "highest_NQR_line_MHz": 0.158}, "H6": {"Vzz_1e21_V_per_m2": 3.38, "asymmetry": 0.14, "isotope": "2H", "quadrupole_coupling_size_MHz": 0.233, "highest_NQR_line_MHz": 0.183}, "H7": {"Vzz_1e21_V_per_m2": 2.89, "asymmetry": 0.06, "isotope": "2H", "quadrupole_coupling_size_MHz": 0.2, "highest_NQR_line_MHz": 0.153}, "H8": {"Vzz_1e21_V_per_m2": 2.79, "asymmetry": 0.08, "isotope": "2H", "quadrupole_coupling_size_MHz": 0.193, "highest_NQR_line_MHz": 0.149}, "O1": {"Vzz_1e21_V_per_m2": -12.6, "asymmetry": 0.83, "isotope": "17O", "quadrupole_coupling_size_MHz": 7.81, "highest_NQR_line_MHz": 2.12}, "O2": {"Vzz_1e21_V_per_m2": -13.2, "asymmetry": 0.8, "isotope": "17O", "quadrupole_coupling_size_MHz": 8.18, "highest_NQR_line_MHz": 2.24}, "O3": {"Vzz_1e21_V_per_m2": 14.0, "asymmetry": 0.58, "isotope": "17O", "quadrupole_coupling_size_MHz": 8.68, "highest_NQR_line_MHz": 2.46}, "N1": {"Vzz_1e21_V_per_m2": -9.53, "asymmetry": 0.61, "Vzz_axis": "at 42° to its shortest bond (to C)", "isotope": "14N", "quadrupole_coupling_size_MHz": 4.71, "highest_NQR_line_MHz": 4.25}, "N2": {"Vzz_1e21_V_per_m2": -9.56, "asymmetry": 0.58, "Vzz_axis": "at 88° to the line to its nearest atom, an H", "isotope": "14N", "quadrupole_coupling_size_MHz": 4.72, "highest_NQR_line_MHz": 4.23}}}, "ground_state": {"method": "r²SCAN+rVV10", "program": "dft", "energy_above_hull_meV_per_atom": 229, "magnetic_order": "none"}, "notes_on_the_results": {"notes": ["By Löwdin's projections, N1's p orbital along the axis of Vzz holds 1.54 electrons, and the two across it 1.13 each on average; N2's p orbital along the axis of Vzz holds 1.61 electrons, and the two across it 1.18 each on average. These counts move charge from anions to cations, so they compare only between sites with like neighbours, and to about 0.03 electron. In our tests such counts followed large changes of a gradient, but not always those of about 10%.", "Where the asymmetry is near 1, Vzz's sign and axis say little.", "The remaining notes are on the crystal's structure and ground state.", "Its volume ends 7% smaller than in the measured structure from which it began. The calculation leaves out thermal and zero-point expansion."]}, "run_times": {"this_property": ["r²SCAN+rVV10 single point with electric field gradients (78 atoms, 96 k-points): 46 s on 16 vCPUs (Intel Xeon).", "r²SCAN+rVV10 single point (78 atoms, 96 k-points): 66 s on 16 vCPUs (Intel Xeon).", "Together these used 30 vCPU-minutes."]}}